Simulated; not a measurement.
{"formula": "In(OH)3", "space_group": "R-3", "property": "relaxed structure and formation energy", "method": {"name": "r²SCAN", "program": "dft", "known_error": "On oxides and halides in our tests, it missed measured formation enthalpies by 0.07 eV per atom and volumes by 1% on average. Its competing phases and elements may have used any of our builds. Put on one zero, their energies agreed within 0.13 meV per atom in nine of ten, but about one magnetic run in fifty ended in another state."}, "notes": ["A learned potential took the relaxation's first steps, and DFT finished it. No distortion of lower symmetry was looked for, except any that an order of spins or orbitals brings, so the crystal may be unstable against one.", "The hull is built from a list of measured and predicted phases of these elements, in the same method. Most of those were relaxed by a learned potential and then loosely by DFT, which in a few left the potential's cell as it was.", "The formation energy leaves out zero-point energy, which matters with so much hydrogen.", "A label such as In1 counts that element's sites, in the structure's order.", "The formation energy is relative to tetragonal In, O₂ molecules and H₂ molecules.", "The gap in r²SCAN is typically 20 to 30% too narrow, by our tests."], "values": {"formation_energy_eV_per_atom": -1.374, "energy_above_hull_meV_per_atom": 0, "cohesive_energy_eV_per_atom": 3.93, "band_gap_eV": 3.57, "gap_is_direct": false, "least_direct_gap_eV": 3.67, "density_g_per_cm3": 4.34, "volume_Å3_per_atom": 9.07, "magnetic_order": "none", "dimensions_of_bonding": 3, "is_polar": false, "nearest_neighbours_Å": {"O–H": 0.98, "In–O": 2.16}, "neighbours": {"In1": "6 O at 2.17 Å [InO₆ octahedron]", "In2": "6 O (4 at 2.16 and 2 at 2.20 Å) [InO₆ octahedron, angles 86 to 94°]", "O1": "1 H at 0.99 Å and 2 In at 2.16 and 2.17 Å (In–O–In 134°)", "O2": "1 H at 0.98 Å and 2 In at 2.16 and 2.20 Å (In–O–In 132°)", "H1": "1 O at 0.98 Å, facing 1 O at 1.87 Å (O–H···O 176°)", "H2": "1 O at 0.99 Å, facing 1 O at 1.71 Å (O–H···O 174°)"}, "shortest_distances_of_other_pairs_Å": {"In–In": 3.99}, "lowest_mixture_of_other_formulas": [{"formula": "InO(OH)", "space_group": "Pmn2_1", "share_of_atoms": 0.571, "formation_energy_eV_per_atom": -1.575, "structure_is_from": "the Materials Project"}, {"formula": "H2O", "space_group": "Cmc2_1", "share_of_atoms": 0.429, "formation_energy_eV_per_atom": -1.045, "structure_is_from": "the Materials Project"}], "energy_above_that_mixture_meV_per_atom": -26}, "measured": ["Measured on In(OH)3 (cubic, Im-3): band gap 4.99 eV (powder, UV-vis diffuse reflectance).", "Measured on In(OH)3 (Im-3): band gap 5.15 eV.", "Measured on In(OH)3 (dzhalindite, Im-3): density 4410 kg/m³.", "Measured on In(OH)3 (dzhalindite, Im-3): density 4.34 g/cm³ (X-ray density from cell).", "Measured on In(OH)3 (Im-3): density 4.33 g/cm³.", "Measured on In(OH)3 (Im-3): formation enthalpy -895 kJ/mol (298 K).", "Measured on In(OH)3 (cubic, Im-3): formation enthalpy -916 kJ/mol."], "structure": {"cell": {"a": 11.324, "c": 6.859}, "sites": [["In", "3a", 0, 0, 0], ["In", "9e", 0.5, 0, 0], ["O", "18f", 0.0074, 0.1629, 0.1759], ["O", "18f", 0.0528, 0.2732, 0.6037], ["H", "18f", 0.0235, 0.5992, 0.6505], ["H", "18f", 0.0734, 0.8807, 0.7382]], "relaxed_in": "r²SCAN", "before_relaxation": {"source": "a calculated one from the Materials Project", "space_group": "R-3", "cell": {"a": 11.299, "c": 6.842}, "sites": [["In", "3a", 0, 0, 0], ["In", "9e", 0.5, 0, 0], ["O", "18f", 0.0059, 0.1628, 0.1761], ["O", "18f", 0.0541, 0.2744, 0.6059], ["H", "18f", 0.0256, 0.6002, 0.6485], ["H", "18f", 0.0758, 0.8808, 0.7379]]}}, "notes_on_the_results": {"notes": ["Through its 6 O, each In shares corners with 6 In (In–O–In 132 to 134°).", "No moments survive from a start with parallel spins.", "The band gap is indirect, from the zone-boundary point k = (0, 1, 0.5) to Γ. The least direct gap lies at Γ. Here k is in the reciprocal axes of the conventional cell."]}, "run_times": {"relaxation_and_ground_state": ["The learned potential PET-MAD, first guess at the structure, which DFT may not use (28 atoms): 15 s on 4 vCPUs (AMD EPYC).", "r²SCAN single point, 2 runs (28 atoms): 9 s (32 k-points, spin-polarised) and 10 s (175 k-points) on 4 vCPUs (Intel Xeon 6975P-C).", "r²SCAN relaxation (28 atoms, 32 k-points, 4 steps): 7 s on 4 vCPUs (AMD EPYC 9R45).", "r²SCAN single point with band energies, 2 runs (28 atoms, 32 k-points): 6 s (bands at 6 k-points) and 8 s (bands at 41 k-points) on 4 vCPUs.", "Together these used 3.7 vCPU-minutes."]}}